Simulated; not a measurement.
{"formula": "SiS2", "space_group": "Ibam", "property": "point defect", "of": {"defect": "S vacancy"}, "method": {"name": "r²SCAN+rVV10 supercell at one k-point, searched from several starting structures in PBEsol, corrected for its size, and set against HSE06's band edges", "program": "VASP 6.6.1, with our DFT code for the band edges and the permittivity, and pydefect 0.10.1 for the correction", "known_error": "Seven anion vacancies' levels were 0.6 eV from measured ones on average; formation energies were 0.5 eV off for Schottky and Frenkel pairs, nearly all in halides, and a like calculation of neutral oxygen vacancies was 0.8 eV off."}, "notes": ["Charges from +2 to −2 were calculated, in a supercell of 48 atoms whose images lie 11.0 Å apart. There, at one mean-value k-point, away from Γ, VASP relaxed 14 defect structures with PBEsol, and then, with r²SCAN+rVV10, the best at each charge that the defect held. A relaxation stops, often at its first step in the second functional, once it is predicted to gain under 4 meV more in the first or 8 meV in the second, and that gain is counted. One that runs out of steps may have up to 50 meV left. The size correction (after Kumagai and Oba) uses a static permittivity of 3.7 to 7.7 by axis.", "The remaining notes are on the crystal's structure and ground state.", "The crystal lies 7 meV per atom above another structure of this formula, one from the Materials Project in space group P2_1/c, whose strongest bonds, judged by their lengths, form layers.", "A real form can lie above another if it is made at high pressure or temperature. DFT can also misrank two forms, as r²SCAN puts rutile above anatase, and hcp Co above bcc.", "The gap in r²SCAN+rVV10 is typically 20 to 30% too narrow, by our tests."], "caution": "Some of these results are doubtful; see the notes after them.", "structure": {"cell": {"a": 5.537, "b": 9.543, "c": 5.524}, "sites": [["Si", "4a", 0, 0, 0.25], ["S", "8j", 0.211, 0.1184, 0]], "relaxed_in": "r²SCAN+rVV10", "starting_structure": "a measured one from the Crystallography Open Database"}, "values": {"host_band_gap_eV": 3.84, "stable_charges": [0, -1], "further_charges_may_be_stable": true, "transition_levels": [{"charges": "0/-1", "above_valence_band_eV": 3.48, "below_conduction_band_eV": 0.37}], "formation_energy_with_fermi_level_at_valence_band_top_eV": {"+2": 1.89, "+1": 1.88, "0": 1.61, "-1": 5.09, "-2": 9.34}, "formation_energy_with_fermi_level_in_mid_gap_eV": 1.61, "growth_for_these_energies": {"favours_the_defect": "most", "chemical_potentials_from_elements_at_0_K_eV": {"S": -1.12}, "in_equilibrium_with": ["elemental Si"]}, "opposite_growth": {"chemical_potentials_from_elements_at_0_K_eV": {"S": 0.0}, "in_equilibrium_with": ["elemental S"], "adds_to_formation_energy_eV": 1.12}, "unpaired_electrons": {"0": 0, "-1": 1}, "capture_of_a_carrier": {"charge_before": -1, "captures": "hole", "zero_phonon_line_eV": 3.48, "relaxation_energy_eV": 0.73, "mean_phonon_energy_meV": 32, "huang_rhys_factor": 22.9, "classical_barrier_to_nonradiative_capture_eV": 2.58, "emission_peak_if_radiative_eV": 2.74, "emission_width_at_300_K_eV": 0.49}}, "ground_state": {"method": "r²SCAN+rVV10", "program": "our DFT code", "energy_above_hull_meV_per_atom": 7, "magnetic_order": "none"}, "notes_on_the_results": {"notes": ["Aligned by the mean electrostatic potential, HSE06's valence-band top lies 0.45 eV below r²SCAN+rVV10's, and its conduction-band bottom 0.29 eV above r²SCAN+rVV10's, whose gap is 3.10 eV with the supercell's settings. Unless it is said below, a deep level stays put while those edges move, so its depth changes by that edge's shift.", "No positive state was found to be stable in the gap (though the crossing (+1/0) lies only 0.26 eV inside the valence band).", "At a charge of 0, its 2 nearest Si (at first 2.13 Å away) move by under 0.05 Å on average. At a charge of −1, with one unpaired electron and 83% of the atoms' spin on two Si and two S, its 2 nearest Si (at first 2.13 Å away) move about 0.2 Å inwards.", "At a charge of +2 it or the atoms near it can rearrange, but the best such structure that was found misses being stable by 0.28 eV where it comes nearest: its 2 nearest Si (at first 2.13 Å away) move about 0.55 Å outwards.", "At a charge of −1 the defect can capture a hole from the valence-band top, which frees 3.48 eV. The atoms then move, by 4.4 amu^½ Å in mass-weighted distance, and give 0.73 eV to phonons, so the emission peaks at 2.74 eV. Of that relaxation, 0.10 eV is the correction for the cell's size, mostly for the ions' polarisation beyond it. The motion and its forces are only those within the cell. By the forces that set off that motion, the phonons' mean energy is 32 meV, and so the Huang–Rhys factor is 23. That makes the band 0.36 eV wide at half its height in the cold, and 0.49 eV at 300 K. The two states' parabolas cross 2.6 eV up, which is the classical barrier to capture without light. Any error in HSE06's gap passes into these energies. Stiff modes rule the phonons' mean energy, so the Huang–Rhys factor is a lower bound. In our tests in GaN, this method's emission peaks were 0.15 to 0.9 eV too low.", "Not every starting structure settled in the search for a distortion that traps an electron at a charge of +2, so a lower state at a charge of +1 may have been missed.", "These further numbers aren't settled. At a charge of +1 the search for a trapped electron found one that is bound by 3.99 eV, but its level reached the gap's other edge, where this method can't follow it.", "The charge +1 would be stable if its energy weren't taken to move with the valence-band top from r²SCAN to HSE06. In our runs HSE06 gave about two thirds of such defects a positive charge, so any level near that band may be wrong, and +1 may be stable.", "At a charge of +1, where it isn't stable, the last carriers may be the band's own, which only so small a cell holds near the defect. The size correction reaches 1.8 eV, so the energy at a charge of −2 is less sure. HSE06 often makes so wide a gap too narrow, by a few tenths of an eV or, in the widest, by over 2 eV, so levels may lie further from one edge or both than is given, and one just inside the true gap may be missed. The edges' error also passes into the formation energies of charged states, and of those with a shallow or localised carrier."]}, "run_times": {"this_property": ["Our DFT code, r²SCAN single point, 2 runs (6 atoms): 6 s (72 k-points) and 8 s (245 k-points) on 4 vCPUs (AMD EPYC).", "Our DFT code, r²SCAN single point with band energies, 3 runs (6 atoms): from 6 s (72 k-points, bands at 18 k-points) to 11 s (72 k-points, bands at 97 k-points) on 4 vCPUs (AMD EPYC), summing to 24 s.", "Our DFT code, HSE06 single point with band energies (6 atoms, 32 k-points, bands at 2 k-points): 6 s on 16 vCPUs (AMD EPYC).", "Our DFT code, r²SCAN DFPT Γ-point phonons, permittivity and Born charges with their ground state (6 atoms, 72 k-points, further k-points of its own for the field's response): 10 s on 16 vCPUs (AMD EPYC).", "pydefect, finite-size charge corrections, 21 runs: 2 to 4 s each on 4 vCPUs (AMD EPYC), summing to 52 s.", "Its runs, timed or not, include those on the perfect crystal, and any on an element, but not those behind its hull of competing phases."]}}